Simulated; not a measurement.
{"formula": "WO3", "space_group": "P-1", "property": "Raman spectrum", "method": {"name": "harmonic modes at Γ, from force constants, Born charges and Raman tensors by perturbation theory in r²SCAN, with Placzek's formula for a powder's areas at 532 nm and 300 K, off resonance", "program": "The DFT code, with our own scripts for the modes, their symmetries and their areas", "known_error": "In our tests on 40 insulators, half of 110 measured Raman lines were met within 1.4%, and nine in ten within 7%; the line of largest area was the one that is measured strongest in 8 of 10 crystals (whose spectra we took from memory), and no efficiency was set against a measured one."}, "notes": ["Strongest means of largest area. Widths aren't calculated, and a narrow line may stand taller.", "Only a few kinds of bond are examined in naming a mode's motion, so it may also stretch others.", "The values leave out spin–orbit coupling.", "The remaining notes are on the crystal's structure and ground state.", "The gap in r²SCAN is typically 20 to 30% too narrow, by our tests."], "caution": "Some of these results are doubtful; see the notes after them.", "values": {"lines_allowed_by_symmetry": 48, "strongest_line_cm-1": 796, "strongest_line_percent_of_area": 26, "strongest_line_efficiency_1e-9_per_cm_per_sr": 4400, "total_efficiency_1e-9_per_cm_per_sr": 17000, "lines": [{"frequency_cm-1": 48, "symmetry": "Ag", "area_percent_of_strongest": null, "kinetic_energy_and_motion": "W 64%, O 36%"}, {"frequency_cm-1": 59, "symmetry": "Ag", "area_percent_of_strongest": 25, "kinetic_energy_and_motion": "W 86%"}, {"frequency_cm-1": 61, "symmetry": "Ag", "area_percent_of_strongest": 17, "kinetic_energy_and_motion": "W 77%, O 23%"}, {"frequency_cm-1": 68, "symmetry": "Ag", "area_percent_of_strongest": 11, "kinetic_energy_and_motion": "W 76%, O 24%"}, {"frequency_cm-1": 79, "symmetry": "Ag", "area_percent_of_strongest": 17, "kinetic_energy_and_motion": "O 62%, W 38%"}, {"frequency_cm-1": 84, "symmetry": "Ag", "area_percent_of_strongest": "<1", "kinetic_energy_and_motion": "W 76%, O 24%"}, {"frequency_cm-1": 93, "symmetry": "Ag", "area_percent_of_strongest": 8, "kinetic_energy_and_motion": "O 55%, W 45%"}, {"frequency_cm-1": 113, "symmetry": "Ag", "area_percent_of_strongest": 2, "kinetic_energy_and_motion": "O 91%"}, {"frequency_cm-1": 136, "symmetry": "Ag", "area_percent_of_strongest": 10, "kinetic_energy_and_motion": "W 72%, O 28%"}, {"frequency_cm-1": 170, "symmetry": "Ag", "area_percent_of_strongest": 9, "kinetic_energy_and_motion": "W 51%, O 49%"}, {"frequency_cm-1": 171, "symmetry": "Ag", "area_percent_of_strongest": 7, "kinetic_energy_and_motion": "O 61%, W 39%"}, {"frequency_cm-1": 188, "symmetry": "Ag", "area_percent_of_strongest": 2, "kinetic_energy_and_motion": "W 72%, O 28%"}, {"frequency_cm-1": 192, "symmetry": "Ag", "area_percent_of_strongest": 12, "kinetic_energy_and_motion": "O 52%, W 48%"}, {"frequency_cm-1": 199, "symmetry": "Ag", "area_percent_of_strongest": 7, "kinetic_energy_and_motion": "W 58%, O 42%"}, {"frequency_cm-1": 212, "symmetry": "Ag", "area_percent_of_strongest": "<1", "kinetic_energy_and_motion": "W 61%, O 39%"}, {"frequency_cm-1": 220, "symmetry": "Ag", "area_percent_of_strongest": 2, "kinetic_energy_and_motion": "W 63%, O 37%"}, {"frequency_cm-1": 246, "symmetry": "Ag", "area_percent_of_strongest": 14, "kinetic_energy_and_motion": "O 86%"}, {"frequency_cm-1": 265, "symmetry": "Ag", "area_percent_of_strongest": 7, "kinetic_energy_and_motion": "O 87%"}, {"frequency_cm-1": 273, "symmetry": "Ag", "area_percent_of_strongest": 26, "kinetic_energy_and_motion": "O 87%"}, {"frequency_cm-1": 280, "symmetry": "Ag", "area_percent_of_strongest": "<1", "kinetic_energy_and_motion": "O 92%"}, {"frequency_cm-1": 296, "symmetry": "Ag", "area_percent_of_strongest": "<1", "kinetic_energy_and_motion": "O 93%"}, {"frequency_cm-1": 315, "symmetry": "Ag", "area_percent_of_strongest": 1, "kinetic_energy_and_motion": "O 82%, W 18%"}, {"frequency_cm-1": 322, "symmetry": "Ag", "area_percent_of_strongest": 3, "kinetic_energy_and_motion": "O 96%"}, {"frequency_cm-1": 326, "symmetry": "Ag", "area_percent_of_strongest": "<1", "kinetic_energy_and_motion": "O 97%"}, {"frequency_cm-1": 333, "symmetry": "Ag", "area_percent_of_strongest": "<1", "kinetic_energy_and_motion": "O 93%"}, {"frequency_cm-1": 334, "symmetry": "Ag", "area_percent_of_strongest": "<1", "kinetic_energy_and_motion": "O 91%"}, {"frequency_cm-1": 355, "symmetry": "Ag", "area_percent_of_strongest": 1, "kinetic_energy_and_motion": "O 92%"}, {"frequency_cm-1": 361, "symmetry": "Ag", "area_percent_of_strongest": "<1", "kinetic_energy_and_motion": "O 94%"}, {"frequency_cm-1": 369, "symmetry": "Ag", "area_percent_of_strongest": 1, "kinetic_energy_and_motion": "O 78%, W 22%"}, {"frequency_cm-1": 379, "symmetry": "Ag", "area_percent_of_strongest": 1, "kinetic_energy_and_motion": "O 82%, W 18%"}, {"frequency_cm-1": 414, "symmetry": "Ag", "area_percent_of_strongest": 1, "kinetic_energy_and_motion": "O 69%, W 31%"}, {"frequency_cm-1": 425, "symmetry": "Ag", "area_percent_of_strongest": "<1", "kinetic_energy_and_motion": "O 99%"}, {"frequency_cm-1": 433, "symmetry": "Ag", "area_percent_of_strongest": "<1", "kinetic_energy_and_motion": "O 78%, W 22%"}, {"frequency_cm-1": 435, "symmetry": "Ag", "area_percent_of_strongest": "<1", "kinetic_energy_and_motion": "O 88%"}, {"frequency_cm-1": 442, "symmetry": "Ag", "area_percent_of_strongest": "<1", "kinetic_energy_and_motion": "O 99%"}, {"frequency_cm-1": 457, "symmetry": "Ag", "area_percent_of_strongest": "<1", "kinetic_energy_and_motion": "O 100%"}, {"frequency_cm-1": 575, "symmetry": "Ag", "area_percent_of_strongest": "<1", "kinetic_energy_and_motion": "O 99%; stretches W–O"}, {"frequency_cm-1": 599, "symmetry": "Ag", "area_percent_of_strongest": 26, "kinetic_energy_and_motion": "O 99%; stretches W–O"}, {"frequency_cm-1": 674, "symmetry": "Ag", "area_percent_of_strongest": 58, "kinetic_energy_and_motion": "O 97%; stretches W–O"}, {"frequency_cm-1": 694, "symmetry": "Ag", "area_percent_of_strongest": 7, "kinetic_energy_and_motion": "O 97%; stretches W–O"}, {"frequency_cm-1": 736, "symmetry": "Ag", "area_percent_of_strongest": "<1", "kinetic_energy_and_motion": "O 93%; stretches W–O"}, {"frequency_cm-1": 786, "symmetry": "Ag", "area_percent_of_strongest": "<1", "kinetic_energy_and_motion": "O 95%; stretches W–O"}, {"frequency_cm-1": 796, "symmetry": "Ag", "area_percent_of_strongest": 100, "kinetic_energy_and_motion": "O 96%; stretches W–O"}, {"frequency_cm-1": 822, "symmetry": "Ag", "area_percent_of_strongest": "<1", "kinetic_energy_and_motion": "O 92%; stretches W–O"}, {"frequency_cm-1": 864, "symmetry": "Ag", "area_percent_of_strongest": "<1", "kinetic_energy_and_motion": "O 90%; stretches W–O"}, {"frequency_cm-1": 1006, "symmetry": "Ag", "area_percent_of_strongest": "<1", "kinetic_energy_and_motion": "O 98%; stretches W–O"}, {"frequency_cm-1": 1043, "symmetry": "Ag", "area_percent_of_strongest": "<1", "kinetic_energy_and_motion": "O 98%; stretches W–O"}, {"frequency_cm-1": 1074, "symmetry": "Ag", "area_percent_of_strongest": "<1", "kinetic_energy_and_motion": "O 99%; stretches W–O"}], "optical_modes_by_where_symmetry_allows_them": {"Raman": "48Ag", "infrared": "45Au"}, "mean_electronic_permittivity": 5.3}, "measured": ["Measured on WO3 (P21/c): electronic permittivity 5 (300 K)."], "structure": {"cell": {"a": 7.361, "b": 7.525, "c": 7.734, "alpha": 89.02, "beta": 89.31, "gamma": 89.33}, "sites": [["W", "2i", 0.2429, 0.022, 0.284], ["W", "2i", 0.2488, 0.5244, 0.2167], ["W", "2i", 0.2514, 0.5292, 0.7192], ["W", "2i", 0.257, 0.0267, 0.7815], ["O", "2i", -0.0001, 0.9667, 0.2828], ["O", "2i", 0.0019, 0.4663, 0.7805], ["O", "2i", 0.2178, 0.5351, 0.4947], ["O", "2i", 0.2154, 0.0342, 1.0052], ["O", "2i", 0.2169, 0.2586, 0.276], ["O", "2i", 0.214, 0.7588, 0.7693], ["O", "2i", 0.2855, 0.7589, 0.2246], ["O", "2i", 0.2835, 0.2585, 0.731], ["O", "2i", 0.2823, 0.488, 0.9947], ["O", "2i", 0.2843, 0.9871, 0.5054], ["O", "2i", 0.4979, 0.4655, 0.282], ["O", "2i", 0.4996, 0.0331, 0.2153]], "relaxed_in": "r²SCAN", "starting_structure": "a measured one from the Crystallography Open Database"}, "ground_state": {"method": "r²SCAN", "program": "dft", "energy_above_hull_meV_per_atom": 0, "magnetic_order": "none"}, "notes_on_the_results": {"notes": ["Its lines under 50 cm⁻¹ aren't counted among the strongest, in the shares or in the efficiencies. They lie close to the laser's own line, and their areas go nearly as the inverse square of an unsure frequency. As calculated, and in percent of the strongest line above 50 cm⁻¹, the area is 63 at 48 cm⁻¹.", "In the vibration at 796 cm⁻¹, with the largest move of an atom taken as 0.1 Å, the first-order changes of length include −0.03 to +0.11 Å for W–O (1.76 to 2.06 Å long, and changing most at 1.76).", "For the three strongest lines above 50 cm⁻¹, the sites with at least 15% of the kinetic energy are: O10 (26%), O4 (21%), O9 (20%) and O3 (17%) in the Ag line at 796 cm⁻¹; O6 (36%) and O8 (34%) in the Ag line at 674 cm⁻¹; O9 (22%) and O3 (18%) in the Ag line at 273 cm⁻¹. An element's sites are numbered in the structure's order.", "With a least direct gap of only 2.11 eV in r²SCAN, the Raman strengths are rough, and in our test a gap of 1.2 eV gave ZnO the wrong strongest line. They grow fast as a gap narrows, so any error in the gap shows in them, and a laser of 2.33 eV that is near the real gap, or above it, gives other strengths, by resonance.", "A separate calculation of its harmonic spectrum, by frozen waves, found no imaginary mode at its own wavevectors."]}, "run_times": {"this_property": ["r²SCAN DFPT Γ-point phonons, permittivity and Born charges with their ground state (32 atoms, 36 k-points, further k-points of its own for the field's response): 4.0 min on 16 vCPUs (AMD EPYC).", "r²SCAN DFPT Raman tensors and χ⁽²⁾ with their ground state (32 atoms, 3×3×3 k-mesh, 4×4×4 k-mesh for the density and further k-points of its own for the field's response): 18 min on 16 vCPUs (AMD EPYC).", "Together these used 5.8 vCPU-hours."]}}